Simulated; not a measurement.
{"formula": "KCe2NbO6", "space_group": "C2/m", "property": "orbital make-up of the electronic states", "method": {"name": "r²SCAN+U (U = 1 eV on Ce), with Löwdin's projections of the states", "program": "dft", "known_error": "We haven't tested it with a U on an f shell, and without a U another choice of orbitals often changes a share by 10 to 60% of itself, and typically moves a centre by 0.1 eV, or by 0.3 for an early metal's d and 0.7 for a metal's p."}, "notes": ["The DFT code projects the states on free atoms' orbitals, made orthogonal by Löwdin's method, and our own script averages over energy, so counts and shares are approximate.", "A shell's centre is the mean energy of the middle 80% of its filled states, over all its element's atoms, and its marks are the means around their 10% and 90% points. Its count includes its share of the bonds, so a formally empty shell has one too.", "What a shell has below the lowest energy that is counted, as in the 2s bands of N, O and F, is left out, so its count can be short.", "Energies are from the valence-band top, and states are counted down to −12 eV, or −17 for K 3p. A shell may have gaps between its marks, so its centre is a mean and needn't be a level. Weight in a distant band can pull a mark far out, and the centre too.", "The U lowers the filled states of the shell that it acts on and raises the empty ones, so these figures depend on its size.", "The shares of the highest filled and the lowest empty state are means over any states that are degenerate with them. Those within 0.3 eV can differ, since a flatter band nearby can outweigh that state.", "The rest of the states lies in shells that aren't named, such as most elements' outer s, or in no orbital, as between the atoms. Most metals' empty p shells aren't projected on, so their neighbours' counts and shares take in part of that weight.", "The d shell of Ce is wide enough to take in part of the neighbours' states, so its weight in the filled states can be too high.", "These states are calculated without spin–orbit coupling, which would split Ce 4f.", "The remaining notes are on the crystal's structure and ground state.", "In our tests on UO₂, CeO₂ and CeF₃, the gap in r²SCAN+U was about 1 to 3 eV too narrow (against the measured gaps in Chen and Kaltsoyannis, J. Phys. Chem. C 126, 11426, 2022; Lukens et al., Chemical Science, 2023; and Itoh et al., Journal of Luminescence, 2009).", "r²SCAN+U can choose the wrong magnetic order, or give one to a crystal that really has none."], "caution": "The crystal's structure or ground state is in some doubt; see the notes after the results.", "structure": {"cell": {"a": 12.633, "b": 5.743, "c": 8.832, "beta": 105.78}, "sites": [["K", "4i", 0.1151, 0, 0.4807], ["Ce", "4i", 0.1294, 0, 0.9286], ["Ce", "4i", 0.4103, 0, 0.7935], ["Nb", "4i", 0.3414, 0, 0.2975], ["O", "4g", 0, 0.2511, 0], ["O", "4i", 0.3239, 0, 0.4971], ["O", "8j", 0.0477, 0.2688, 0.7067], ["O", "8j", 0.237, 0.2323, 0.1694]], "relaxed_in": "r²SCAN+U (U = 1 eV on Ce)", "starting_structure": "a guess, made by putting other elements into another crystal's structure, and relaxing or resizing it with learned potentials"}, "values": {"filled_shells": {"K 3p": {"electrons_per_atom": 5.9, "centre_eV": -14.85, "lower_mark_eV": -15.1, "upper_mark_eV": -14.5}, "Ce 5d": {"electrons_per_atom": 1.1, "centre_eV": -5.05, "lower_mark_eV": -6.3, "upper_mark_eV": -3.7}, "Ce 4f": {"electrons_per_atom": 1.2, "centre_eV": -0.51, "lower_mark_eV": -3.9, "upper_mark_eV": 0.0}, "Nb 4d": {"electrons_per_atom": 2.6, "centre_eV": -6.1, "lower_mark_eV": -6.5, "upper_mark_eV": -5.2}, "O 2p": {"electrons_per_atom": 4.8, "centre_eV": -4.59, "lower_mark_eV": -6.2, "upper_mark_eV": -3.3}}, "shares_within_0.3_eV_of_the_valence_band_top_percent": {"Ce 4f": 95, "O 2p": 2, "Ce 5d": 1, "Nb 4d": 1, "the rest": 1}, "shares_within_0.3_eV_of_the_conduction_band_bottom_percent": {"Nb 4d": 37, "Ce 4f": 27, "Ce 5d": 18, "O 2p": 13, "the rest": 5}, "shares_of_the_highest_filled_state_percent": {"Ce 4f": 96, "O 2p": 3, "Nb 4d": 1, "Ce 5d": 1}, "shares_of_the_lowest_empty_state_percent": {"Ce 5d": 33, "Ce 4f": 28, "Nb 4d": 18, "O 2p": 14, "the rest": 7}}, "ground_state": {"method": "r²SCAN+U", "program": "dft", "energy_above_hull_meV_per_atom": 0, "magnetic_order": "antiferromagnetic", "kind_of_order_is_decided_in_this_method": false}, "notes_on_the_results": {"notes": ["The highest energy at which K 3p holds most of the states is −14.47 eV, and the next band begins 7.75 eV above that.", "The remaining notes are on the crystal's structure and ground state.", "The magnetic order is undecided, since the lowest states are too close to rank with confidence.", "The gap depends on the order: in r²SCAN+U and on the same k-points, another state, with a net moment of 1.0 μB per formula unit, has a gap that is 0.06 eV narrower.", "The electrons with a U may settle in several states, and this is the lowest that a search found in this cell."]}, "run_times": {"this_property": ["r²SCAN+U single point with density of states (20 atoms, 60 k-points, 693-point k-mesh for the density of states, spin-polarised): 3.1 min on 16 vCPUs (AMD EPYC)."]}}